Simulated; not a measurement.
{"formula": "C14H12Br2CoO6", "space_group": "C2/c", "property": "electric field gradients and quadrupole couplings", "method": {"name": "r²SCAN+rVV10", "program": "dft", "known_error": "In our tests on 74 crystals, none a known magnet or with a U, 83 quadrupole couplings lay typically 10% from the measured ones, but small ones can be far off, and in four salts with nearly degenerate d orbitals Fe's Mössbauer splittings were mostly 1.6 to 3 times too large."}, "notes": ["The gradients are for atoms at rest. Vzz is the tensor's principal value of largest size. A coupling is the size of eQVzz/h, for the isotope's tabulated quadrupole moment Q (Stone, IAEA, INDC(NDS)-0833, 2021). A site's number counts its element's sites in the structure's order.", "The gradients are those of the magnetic state, whose order, uneven filling of the orbitals or slight distortion can give a site a gradient or an asymmetry that the structure's symmetry forbids. Where it makes a site's atoms differ, the largest is given. An NQR line leaves out the hyperfine field of that order, which would split it.", "Our tests had no ²H. Where water or a CH₃, NH₃ or NH₄ group turns, a measured coupling is an average, and can be far smaller.", "The remaining notes are on the crystal's structure and ground state.", "Without a U, the gap in r²SCAN+rVV10 of a compound with moments on an open d shell can be several times too narrow.", "r²SCAN+rVV10 can choose the wrong magnetic order, or give one to a crystal that really has none."], "caution": "Some of these results are doubtful; see the notes after them.", "structure": {"cell": {"a": 29.37, "b": 4.564, "c": 11.573, "beta": 104.75}, "sites": [["Co", "4a", 0, 0, 0], ["H", "8f", -0.0018, 0.4193, 0.1522], ["H", "8f", 0.0434, 0.4561, 0.1149], ["H", "8f", 0.0746, 0.2429, 0.775], ["H", "8f", 0.1303, 0.433, 0.1403], ["H", "8f", 0.1395, 0.014, 0.2783], ["H", "8f", 0.1975, 0.3573, 0.0518], ["C", "8f", 0.0664, 0.1299, 0.8511], ["C", "8f", 0.095, 0.254, 0.5093], ["C", "8f", 0.0986, 0.0942, 0.4056], ["C", "8f", 0.1322, 0.4482, 0.5605], ["C", "8f", 0.1373, 0.1406, 0.3562], ["C", "8f", 0.1697, 0.4907, 0.5112], ["C", "8f", 0.1718, 0.3376, 0.4076], ["O", "8f", 0.0248, 0.3027, 0.1425], ["O", "8f", 0.031, 0.2126, 0.883], ["O", "8f", 0.0599, 0.2284, 0.5579], ["Br", "8f", 0.2233, 0.406, 0.3397]], "relaxed_in": "r²SCAN+rVV10", "starting_structure": "a measured one from the Crystallography Open Database"}, "values": {"sites": {"Co": {"Vzz_1e21_V_per_m2": -11.5, "asymmetry": 0.81, "isotope": "59Co", "quadrupole_coupling_size_MHz": 117, "highest_NQR_line_MHz": 23.3}, "H1": {"Vzz_1e21_V_per_m2": 3.75, "asymmetry": 0.08, "isotope": "2H", "quadrupole_coupling_size_MHz": 0.259, "highest_NQR_line_MHz": 0.2}, "H2": {"Vzz_1e21_V_per_m2": 3.1, "asymmetry": 0.13, "isotope": "2H", "quadrupole_coupling_size_MHz": 0.214, "highest_NQR_line_MHz": 0.167}, "H3": {"Vzz_1e21_V_per_m2": 2.52, "asymmetry": 0.08, "isotope": "2H", "quadrupole_coupling_size_MHz": 0.174, "highest_NQR_line_MHz": 0.134}, "H4": {"Vzz_1e21_V_per_m2": 2.88, "asymmetry": 0.07, "isotope": "2H", "quadrupole_coupling_size_MHz": 0.199, "highest_NQR_line_MHz": 0.153}, "H5": {"Vzz_1e21_V_per_m2": 2.82, "asymmetry": 0.07, "isotope": "2H", "quadrupole_coupling_size_MHz": 0.195, "highest_NQR_line_MHz": 0.149}, "H6": {"Vzz_1e21_V_per_m2": 2.83, "asymmetry": 0.06, "isotope": "2H", "quadrupole_coupling_size_MHz": 0.195, "highest_NQR_line_MHz": 0.149}, "C1": {"Vzz_1e21_V_per_m2": 4.85, "asymmetry": 0.49}, "C2": {"Vzz_1e21_V_per_m2": -3.01, "asymmetry": 0.95}, "C3": {"Vzz_1e21_V_per_m2": 1.22, "asymmetry": 0.17}, "C4": {"Vzz_1e21_V_per_m2": 2.01, "asymmetry": 0.27}, "C5": {"Vzz_1e21_V_per_m2": 2.82, "asymmetry": 0.08}, "C6": {"Vzz_1e21_V_per_m2": 3.41, "asymmetry": 0.24}, "C7": {"Vzz_1e21_V_per_m2": 3.07, "asymmetry": 0.93}, "O1": {"Vzz_1e21_V_per_m2": -12.0, "asymmetry": 0.85, "isotope": "17O", "quadrupole_coupling_size_MHz": 7.43, "highest_NQR_line_MHz": 2.01}, "O2": {"Vzz_1e21_V_per_m2": -13.9, "asymmetry": 0.21, "isotope": "17O", "quadrupole_coupling_size_MHz": 8.61, "highest_NQR_line_MHz": 2.56}, "O3": {"Vzz_1e21_V_per_m2": 12.5, "asymmetry": 0.71, "isotope": "17O", "quadrupole_coupling_size_MHz": 7.71, "highest_NQR_line_MHz": 2.14}, "Br": {"Vzz_1e21_V_per_m2": 74.6, "asymmetry": 0.04, "Vzz_axis": "towards a neighbouring C", "isotope": "79Br", "quadrupole_coupling_size_MHz": 557, "highest_NQR_line_MHz": 278}}}, "ground_state": {"method": "r²SCAN+rVV10", "program": "dft", "energy_above_hull_meV_per_atom": 250, "magnetic_order": "ferromagnetic", "kind_of_order_is_decided_in_this_method": false}, "notes_on_the_results": {"notes": ["Among the atoms of Br, Vzz lies along 2 different directions.", "By Löwdin's projections, Br's p orbital along the axis of Vzz holds 1.20 electrons, and the two across it 1.95 each on average. These counts move charge from anions to cations, so they compare only between sites with like neighbours, and to about 0.03 electron. In our tests such counts followed large changes of a gradient, but not always those of about 10%.", "Where the asymmetry is near 1, Vzz's sign and axis say little.", "The remaining notes are on the crystal's structure and ground state.", "Its volume ends 5% smaller than in the measured structure from which it began. The calculation leaves out thermal and zero-point expansion.", "The magnetic order is undecided, since the lowest states are too close to rank with confidence."]}, "run_times": {"this_property": ["r²SCAN+rVV10 single point with electric field gradients (70 atoms, 80 k-points, spin-polarised): 3.5 min on 16 vCPUs (Intel Xeon).", "r²SCAN+rVV10 single point (70 atoms, 80 k-points, spin-polarised): 3.5 min on 16 vCPUs (Intel Xeon).", "Together these used 1.9 vCPU-hours."]}}